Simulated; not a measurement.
{"formula": "SrCu2P2", "space_group": "P4/nmm", "property": "optical response and colour of a metal", "method": {"name": "r²SCAN", "program": "dft", "known_error": "In our tests on 21 metals, its reflectance near 633 nm missed the measured one by 4 percentage points in the median, but by 19 to 28 in copper, TiN and AuAl₂, and in an earlier test by 38 in VN."}, "notes": ["The spectrum is that of independent particles, without local fields or spin–orbit coupling. The free electrons' damping isn't calculated, but taken as 0.1 eV. The transitions between bands are smeared by 0.1 eV, and their lifetimes, which would smooth peaks and dips, are left out.", "A reflectance is a flat surface's at normal incidence, and the colour is that of its mirror reflection in daylight. They and ε are means over polarisations. The film is free-standing and has that mean ε, and the sunlight is AM1.5G. The sphere is far smaller than the wavelength, and a value for a range is a mean over photon energy. The dip is the lowest clear local minimum from 390 to 750 nm, and its place is only rough.", "r²SCAN puts the filled d bands of Cu too high, so any transitions from them begin too low, in a true metal by some tenths of an eV.", "The lowest plasmon is taken as the first energy at which ε₁ rises through zero with an ε₂ under 2, or under 5 if that zero is sharp. The strongest peak of energy loss can lie far higher. Over 8 eV ε₁ often grazes zero, so the plasmon can be many eV wide, and another zero could have counted. Its energy hasn't been tested against measurement."], "caution": "The crystal's structure or ground state is in some doubt; see the notes after the results.", "structure": {"origin_choice": 2, "cell": {"a": 4.167, "c": 9.672}, "sites": [["Sr", "2c", 0.25, 0.25, 0.2492], ["Cu", "2a", 0.75, 0.25, 0], ["Cu", "2c", 0.25, 0.25, 0.6202], ["P", "2b", 0.75, 0.25, 0.5], ["P", "2c", 0.25, 0.25, 0.8686]], "relaxed_in": "r²SCAN", "starting_structure": "a calculated one from the Alexandria database"}, "values": {"unscreened_plasma_energy_of_free_electrons_eV": 4.59, "least_unscreened_plasma_energy_over_polarisations_eV": 2.48, "polarisation_of_plasmon_and_onset": "across c", "lowest_plasmon_eV": 15.52, "interband_onset_eV": null, "reflectance_percent": {"450 nm": 34, "550 nm": 24, "633 nm": 37, "650 nm": 39}, "permittivity_at_633_nm": {"ε1": 1.7, "ε2": 4.2}, "dip_in_reflectance": {"wavelength_nm": 530, "reflectance_percent": 23}, "interband_ε2": {"0.5 eV": 42, "0.75 eV": 23, "1 eV": 15, "1.25 eV": 6.4, "1.5 eV": 4.8, "2 eV": 3.8, "3 eV": 11, "5 eV": 8.7}, "colour_CIELAB": {"L*": 59, "a*": 15, "b*": -8, "C*": 17}, "sunlight_absorbed_by_an_opaque_piece_percent": 50, "daylight_through_a_10_nm_film_percent": 64, "width_of_hyperbolic_range_eV": 0.28, "absorption_of_a_small_sphere_in_water_um2_per_um3": {"400 to 700 nm": 16, "700 to 1350 nm": 11}, "mean_interband_ε2_from_800_to_2500_nm": 16}, "ground_state": {"method": "r²SCAN", "program": "dft", "energy_above_hull_meV_per_atom": 36, "magnetic_order": "none"}, "notes_on_the_results": {"notes": ["The free electrons' plasma energy is 4.59 eV (5.3 across c and 2.5 along c). The plasmon is given for light polarised across c, where the crystal conducts best. That polarisation's ε₁ first rises through zero at 2.12 eV, but with an ε₂ of 4.3 that is too damped to count as a plasmon. With such a loss a zero counts only if its width is under a fifth of its energy, and this one's width is 0.77 eV. The lowest zero that is sharp, or has little loss, is the plasmon at 15.52 eV. By axis, the lowest plasmons are: none under 8 eV (a zero at 2.12 eV is too damped) across c and 1.24 eV along c.", "Up to 8 eV, the mean ε₂ of the transitions between bands has local peaks of 15 at 3.5 eV and 7.1 at 7.0 eV. For light polarised across c, the ε₂ of the transitions between bands is already over 1 at 0.3 eV, the lowest energy that is looked at, so no onset is given. A clear window, in which it stays under 1 just above the plasmon, is looked for only where the plasmon lies under 5 eV.", "At 633 nm, by axis, ε is −2.0 + 5.0i across c and 9.1 + 2.6i along c. Depending on the polarisation, it reflects 42% across c and 26% along c, a contrast of 16 points.", "Between 0.5 and 5 eV, a small sphere of it in water absorbs with its most prominent peak at 1.96 eV, where its cross-section for each volume is 27 μm² per μm³ and ε is −2.0 + 5.0i for the polarisation that absorbs most. By 5 eV that cross-section has risen further, to 50. The sphere's plasmon needs ε₁ near −3.5 and a small ε₂.", "From 1.39 eV to 1.67 eV the crystal is hyperbolic: ε₁ is negative for one polarisation and positive for another, and in both larger in size than ε₂. The loss matters least at 1.45 eV, where ε is −11 + 7.5i across c and 3.5 + 2.3i along c. Its lower end is set by the positive ε₁, and just beyond it ε is 2.5 + 2.5i along c. Its upper end is set by the negative ε₁, and just beyond it ε is −5.8 + 6.0i across c.", "The remaining notes are on the crystal's structure and ground state.", "Another structure of this formula, one built by analogy with a form of SrCu₂As₂, in space group I4/mmm, lies 13 meV per atom below the crystal."]}, "run_times": {"this_property": ["r²SCAN single point with independent-particle optics (10 atoms, 384 k-points, 192-point k-mesh for the optics, 121 bands, k·p interpolation between the k-points): 57 s on 4 vCPUs (Intel Xeon)."]}}